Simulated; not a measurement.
{"formula": "BaPdAlSi2", "space_group": "I-4m2", "property": "relaxed structure and formation energy", "method": {"name": "r²SCAN", "program": "dft", "known_error": "On alloys and other crystals with few anions or none in our tests, it missed measured formation enthalpies by 0.05 eV per atom and volumes by 1.5% on average. Its competing phases and elements may have used any of our builds. Put on one zero, their energies agreed within 0.13 meV per atom in nine of ten, but about one magnetic run in fifty ended in another state."}, "notes": ["A learned potential took the relaxation's first steps, and DFT finished it. No distortion of lower symmetry was looked for, except any that an order of spins or orbitals brings, so the crystal may be unstable against one.", "The hull is built from a list of measured and predicted phases of these elements, in the same method. Most of those were relaxed by a learned potential and then loosely by DFT, which in a few left the potential's cell as it was.", "In our tests the cohesive energies of 22 transition metals missed by 0.4 eV per atom on average, and a compound carries its elements' errors in proportion.", "The states at the Fermi level are averaged over about 0.1 eV.", "The formation energy is relative to bcc Ba, fcc Pd (ferromagnetic in r²SCAN, unlike the real metal; the moments lower that metal by about 10 meV per Pd atom), fcc Al and diamond Si.", "Our list of phases has no other structure of this formula, so none was compared."], "structure": {"cell": {"a": 4.328, "c": 10.757}, "sites": [["Ba", "2a", 0, 0, 0], ["Pd", "2c", 0, 0.5, 0.25], ["Al", "2d", 0, 0.5, 0.75], ["Si", "4e", 0, 0, 0.3783]], "relaxed_in": "r²SCAN", "before_relaxation": {"source": "a calculated one from the Alexandria database", "space_group": "I-4m2", "cell": {"a": 4.35, "c": 10.762}, "sites": [["Ba", "2a", 0, 0, 0], ["Pd", "2c", 0, 0.5, 0.25], ["Al", "2d", 0, 0.5, 0.75], ["Si", "4e", 0, 0, 0.3795]]}}, "values": {"formation_energy_eV_per_atom": -0.545, "energy_above_hull_meV_per_atom": 99, "cohesive_energy_eV_per_atom": 4.36, "band_gap_eV": 0.0, "states_at_fermi_level_per_eV_per_atom": 0.27, "unenhanced_sommerfeld_coefficient_mJ_per_K2_per_mol_of_atoms": 0.65, "density_g_per_cm3": 5.39, "volume_Å3_per_atom": 20.15, "magnetic_order": "none", "dimensions_of_bonding": 3, "is_polar": false, "nearest_neighbours_Å": {"Al–Si": 2.57, "Pd–Si": 2.57, "Ba–Si": 3.33}, "neighbours": {"Ba": "8 Si at 3.33 Å, 4 Pd at 3.45 Å and 4 Al at 3.45 Å", "Pd": "4 Si at 2.57 Å, 4 Al at 3.06 Å and 4 Ba at 3.45 Å", "Al": "4 Si at 2.57 Å, 4 Pd at 3.06 Å and 4 Ba at 3.45 Å", "Si": "2 Pd at 2.57 Å, 2 Al at 2.57 Å, 1 Si at 2.62 Å and 4 Ba at 3.33 Å"}, "lowest_mixture_of_other_formulas": [{"formula": "BaSi2", "space_group": "Pnma", "share_of_atoms": 0.6, "formation_energy_eV_per_atom": -0.456, "structure_is_from": "the Materials Project"}, {"formula": "PdAl", "space_group": "P2_13", "share_of_atoms": 0.4, "formation_energy_eV_per_atom": -0.926, "structure_is_from": "the Materials Project"}], "energy_above_that_mixture_meV_per_atom": 99}, "notes_on_the_results": {"notes": ["No moments survive from a start with parallel spins."]}, "run_times": {"relaxation_and_ground_state": ["The learned potential PET-MAD, first guess at the structure, which DFT may not use (5 atoms): 10 s on 4 vCPUs (Intel Xeon).", "r²SCAN single point, 4 runs (5 atoms): from 4 s (400 k-points, light settings) to 20 s (400 k-points, spin-polarised, light settings) on 4 vCPUs (Intel Xeon), summing to 38 s.", "r²SCAN relaxation, 2 runs (5 atoms): 10 s (400 k-points, 5 steps) and 14 s (864 k-points, 4 steps) on 4 vCPUs (AMD EPYC).", "r²SCAN single point with band energies (5 atoms, 512 k-points, bands at 199 k-points): 14 s on 4 vCPUs (AMD EPYC).", "Together these used 5.7 vCPU-minutes."]}}